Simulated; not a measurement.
{"formula": "BaSc2Pd9", "space_group": "R-3m", "property": "relaxed structure and formation energy", "method": {"name": "r²SCAN", "program": "dft", "known_error": "On alloys and other crystals with few anions or none in our tests, it missed measured formation enthalpies by 0.05 eV per atom and volumes by 1.5% on average. Its competing phases and elements may have used any of our builds. Put on one zero, their energies agreed within 0.13 meV per atom in nine of ten, but about one magnetic run in fifty ended in another state."}, "notes": ["A learned potential took the relaxation's first steps, and DFT finished it. No distortion of lower symmetry was looked for, except any that an order of spins or orbitals brings, so the crystal may be unstable against one.", "The hull is built from a list of measured and predicted phases of these elements, in the same method. Most of those were relaxed by a learned potential and then loosely by DFT, which in a few left the potential's cell as it was.", "In our tests the cohesive energies of 22 transition metals missed by 0.4 eV per atom on average, and a compound carries its elements' errors in proportion.", "The states at the Fermi level are averaged over about 0.1 eV.", "A label such as Pd1 counts that element's sites, in the structure's order.", "Our list of phases has no other structure of this formula, so none was compared."], "structure": {"cell": {"a": 5.361, "c": 26.248}, "sites": [["Ba", "3a", 0, 0, 0], ["Sc", "6c", 0, 0, 0.144], ["Pd", "3b", 0, 0, 0.5], ["Pd", "6c", 0, 0, 0.3334], ["Pd", "18h", 0.1637, 0.8363, 0.2446]], "relaxed_in": "r²SCAN", "before_relaxation": {"source": "a guess, made by putting other elements into a known structure and scaling its cell", "space_group": "R-3m", "cell": {"a": 5.387, "c": 25.845}, "sites": [["Ba", "3a", 0, 0, 0], ["Sc", "6c", 0, 0, 0.1418], ["Pd", "3b", 0, 0, 0.5], ["Pd", "6c", 0, 0, 0.3329], ["Pd", "18h", 0.1648, 0.8352, 0.2474]]}}, "values": {"formation_energy_eV_per_atom": -0.56, "energy_above_hull_meV_per_atom": 189, "cohesive_energy_eV_per_atom": 4.48, "band_gap_eV": 0.0, "states_at_fermi_level_per_eV_per_atom": 0.72, "unenhanced_sommerfeld_coefficient_mJ_per_K2_per_mol_of_atoms": 1.7, "density_g_per_cm3": 9.04, "volume_Å3_per_atom": 18.15, "magnetic_order": "none", "dimensions_of_bonding": 3, "is_polar": false, "nearest_neighbours_Å": {"Pd–Pd": 2.58, "Sc–Pd": 3.05, "Ba–Pd": 3.1}, "neighbours": {"Ba": "18 Pd (6 at 3.10 and 12 at 3.55 Å) and 2 Sc at 3.78 Å", "Sc": "12 Pd (9 at 3.05 and 3 at 3.15 Å), 3 Sc at 3.32 Å and 1 Ba at 3.78 Å", "Pd1": "6 Pd at 2.58 Å and 6 Sc at 3.15 Å [icosahedron]", "Pd2": "9 Pd (3 at 2.78, 3 at 2.81 and 3 at 3.10 Å) and 3 Ba at 3.10 Å", "Pd3": "7 Pd at 2.58 to 2.81 Å, 3 Sc at 3.05 Å and 2 Ba at 3.55 Å [icosahedron]"}, "lowest_mixture_of_other_formulas": [{"formula": "ScPd3", "space_group": "Pm-3m", "share_of_atoms": 0.667, "formation_energy_eV_per_atom": -0.867, "structure_is_from": "the Materials Project"}, {"formula": "BaPd3", "space_group": "R-3m", "share_of_atoms": 0.333, "formation_energy_eV_per_atom": -0.511, "structure_is_from": "OQMD"}], "energy_above_that_mixture_meV_per_atom": 189}, "notes_on_the_results": {"notes": ["The formation energy is relative to bcc Ba, hcp Sc (ferromagnetic in r²SCAN, unlike the real metal; the moments lower that metal by about 40 meV per Sc atom) and fcc Pd (ferromagnetic in r²SCAN, unlike the real metal; the moments lower that metal by about 10 meV per Pd atom).", "No lower state came from starting with parallel or opposed spins."]}, "run_times": {"relaxation_and_ground_state": ["The learned potential PET-MAD, first guess at the structure, which DFT may not use (12 atoms): 12 s on 4 vCPUs (AMD EPYC).", "r²SCAN single point, 8 runs (12 atoms): from 12 s (49 k-points, spin-polarised) to 37 s (196 k-points, spin-polarised, light settings) on 4 vCPUs, summing to 3.2 min.", "r²SCAN single point, 5 runs (spin-polarised, light settings): from 13 s to 27 s (both of those: 12 atoms, 196 k-points) on 16 vCPUs, summing to 1.8 min.", "r²SCAN relaxation (12 atoms, 196 k-points, 5 steps): 9 s on 16 vCPUs (AMD EPYC).", "r²SCAN single point with band energies (12 atoms, 242 k-points, bands at 98 k-points): 15 s on 16 vCPUs (Intel Xeon).", "Together these used 48 vCPU-minutes."]}}